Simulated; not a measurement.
{"formula": "SbAsO4", "space_group": "C2/c", "property": "effective masses", "method": {"name": "r²SCAN without spin–orbit coupling or phonons, as the bare bands' conductivity masses, averaged over each edge's carriers at 300 K", "program": "The DFT code and BoltzTraP2 26.3.1", "known_error": "We have no test on bands as narrow as its holes', whose masses depend strongly on the functional, and whose real carriers often hop as small polarons, while in our tests the electrons' masses of 12 semiconductors were 8% off HSE06's."}, "notes": ["A carrier's mass is the harmonic mean over directions.", "The distance to the next band is the least at one k-point, among the states within 0.1 eV of the edge.", "Coordinates of k are in the reciprocal axes of the conventional cell.", "The remaining notes are on the crystal's structure and ground state.", "The gap in r²SCAN is typically 20 to 30% too narrow, by our tests."], "structure": {"cell": {"a": 12.022, "b": 4.827, "c": 5.289, "beta": 104.64}, "sites": [["Sb", "4c", 0.25, 0.25, 0], ["As", "4e", 0, 0.1684, 0.25], ["O", "8f", 0.0891, 0.0876, 0.9634], ["O", "8f", 0.1934, 0.4387, 0.6671]], "relaxed_in": "r²SCAN", "starting_structure": "a calculated one from the Open Quantum Materials Database"}, "values": {"electron_mass_mₑ": 0.89, "electron_masses_by_direction_mₑ": {"along c": 0.48, "along b": 0.89, "normal to the bc plane": 5.0}, "electron_density_of_states_mass_mₑ": 1.5, "effective_density_of_conduction_states_at_300_K_per_cm3": 4.6e+19, "conduction_bottom_at": "zone-boundary point k = (1, 0, 0)", "distance_to_the_next_conduction_band_eV": 1.1, "hole_mass_mₑ": 4.7, "hole_masses_by_direction_mₑ": {"at 5° from c": 2.1, "along b": 7.9, "at 5° from the normal to the bc plane": 26}, "hole_density_of_states_mass_mₑ": 9.9, "effective_density_of_valence_states_at_300_K_per_cm3": 7.8e+20, "valence_top_at": "zone-boundary point k = (0.5, 0.5, 0)", "distance_to_the_next_valence_band_eV": 0.07}, "ground_state": {"method": "r²SCAN", "program": "dft", "energy_above_hull_meV_per_atom": 34, "magnetic_order": "none"}, "notes_on_the_results": {"notes": ["The remaining notes are on the crystal's structure and ground state.", "Another structure of this formula, a measured one (COD 9011214) in space group P2_1/m, whose strongest bonds, judged by their lengths, form layers, lies 13 meV per atom below the crystal."]}, "run_times": {"this_property": ["r²SCAN single point with band energies, 2 runs (12 atoms, 64 k-points): 6 s (bands at 1 k-point) and 14 s (bands at 104 k-points) on 4 vCPUs (Intel Xeon).", "r²SCAN single point with band energies, 4 runs (12 atoms, 64 k-points): from 5 s (bands at 261 k-points) to 15 s (bands at 320 k-points) on 16 vCPUs, summing to 37 s.", "BoltzTraP2, band interpolation and Boltzmann transport (12 atoms, 4 bands, 613 irreducible k-points): 11 s on 4 vCPUs (AMD EPYC).", "Together these used 12 vCPU-minutes."]}}